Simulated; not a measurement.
{"formula": "Li4Mn3Ti3Sn2O16", "space_group": "Cm", "property": "orbital make-up of the electronic states", "method": {"name": "r²SCAN+U (U = 1.7 eV on Mn and 1.4 eV on Ti), with Löwdin's projections of the states", "program": "our DFT code", "known_error": "In our tests on eleven compounds of Cr to Ni, VASP's U, which acts on other orbitals than our DFT code's, gave the d states 1 to 9 points more of the valence edge, in one made the lowest empty state another band's, and moved the d states' centre up by up to 0.4 eV and the anion's p down by up to 0.6 in the five where those were compared, while another choice of orbitals often changes a share by 10 to 60% of itself."}, "notes": ["Our DFT code projects the states on free atoms' orbitals, made orthogonal by Löwdin's method, and our own script averages over energy, so counts and shares are approximate.", "A shell's centre is the mean energy of the middle 80% of its filled states, over all its element's atoms, and its marks are the means around their 10% and 90% points. Its count includes its share of the bonds, so a formally empty shell has one too.", "What a shell has below the lowest energy that is counted, as in the 2s bands of N, O and F, is left out, so its count can be short.", "Energies are from the valence-band top, and states are counted down to −12 eV, or −17 for Sn 5s. A shell may have gaps between its marks, so its centre is a mean and needn't be a level. Weight in a distant band can pull a mark far out, and the centre too.", "The U lowers the filled states of the shell that it acts on and raises the empty ones, so these figures depend on its size.", "The shares of the highest filled and the lowest empty state are means over any states that are degenerate with them. Those within 0.3 eV can differ, since a flatter band nearby can outweigh that state.", "The rest of the states lies in shells that aren't named, such as most elements' outer s, or in no orbital, as between the atoms. Most metals' empty p shells aren't projected on, so their neighbours' counts and shares take in part of that weight.", "These states are calculated without spin–orbit coupling, which would split Sn 5p.", "The remaining notes are on the crystal's structure and ground state.", "In our tests on oxides, the gap in r²SCAN with a U missed measured ones by 0.5 eV on average, and was about as often too wide as too narrow.", "r²SCAN+U can choose the wrong magnetic order, or give one to a crystal that really has none."], "caution": "The crystal's structure or ground state is in some doubt; see the notes after the results.", "values": {"filled_shells": {"Mn 3d": {"electrons_per_atom": 5.0, "centre_eV": -4.16, "lower_mark_eV": -6.7, "upper_mark_eV": -1.3}, "Ti 3d": {"electrons_per_atom": 1.9, "centre_eV": -5.22, "lower_mark_eV": -6.7, "upper_mark_eV": -3.4}, "Sn 5s": {"electrons_per_atom": 0.6, "centre_eV": -8.25, "lower_mark_eV": -8.6, "upper_mark_eV": -5.7}, "Sn 5p": {"electrons_per_atom": 0.9, "centre_eV": -5.85, "lower_mark_eV": -6.9, "upper_mark_eV": -3.9}, "O 2p": {"electrons_per_atom": 5.1, "centre_eV": -4.4, "lower_mark_eV": -6.6, "upper_mark_eV": -2.7}}, "shares_within_0.3_eV_of_the_valence_band_top_percent": {"Mn 3d": 51, "O 2p": 42, "Ti 3d": 3, "the rest": 3}, "shares_within_0.3_eV_of_the_conduction_band_bottom_percent": {"Mn 3d": 50, "O 2p": 35, "Ti 3d": 9, "Sn 5s": 1, "the rest": 5}, "shares_of_the_highest_filled_state_percent": {"Mn 3d": 50, "O 2p": 45, "Ti 3d": 1, "the rest": 3}, "shares_of_the_lowest_empty_state_percent": {"Mn 3d": 51, "O 2p": 34, "Ti 3d": 8, "the rest": 6}, "other_spins_edge_below_the_valence_band_top_eV": 1.14, "other_spins_edge_above_the_conduction_band_bottom_eV": 0.01, "top_and_bottom_have_opposite_spins": false}, "structure": {"cell": {"a": 10.566, "b": 5.87, "c": 9.715, "beta": 92.15}, "sites": [["Li", "2a", 0, 0, 0], ["Li", "2a", 0.0131, 0, 0.5029], ["Li", "2a", 0.3345, 0, 0.4097], ["Li", "2a", 0.6616, 0, 0.9085], ["Mn", "2a", 0.8354, 0, 0.2232], ["Mn", "4b", 0.4181, 0.246, 0.7218], ["Ti", "2a", 0.1718, 0, 0.7302], ["Ti", "4b", 0.0907, 0.2532, 0.225], ["Sn", "2a", 0.3378, 0, 1.0004], ["Sn", "2a", 0.6766, 0, 0.5019], ["O", "2a", 0.003, 0, 0.8132], ["O", "2a", 0.0159, 0, 0.3179], ["O", "2a", 0.1688, 0, 0.1151], ["O", "2a", 0.3349, 0, 0.6233], ["O", "2a", 0.4788, 0, 0.8438], ["O", "2a", 0.5232, 0, 0.345], ["O", "2a", 0.6551, 0, 0.1159], ["O", "2a", 0.8523, 0, 0.6046], ["O", "4b", 0.0989, 0.2411, 0.6103], ["O", "4b", 0.2354, 0.2671, 0.3545], ["O", "4b", 0.2506, 0.2201, 0.8559], ["O", "4b", 0.432, 0.2506, 0.1048]], "relaxed_in": "r²SCAN+U (U = 1.7 eV on Mn and 1.4 eV on Ti)", "starting_structure": "a calculated one from the Materials Project"}, "ground_state": {"method": "r²SCAN+U", "program": "our DFT code", "energy_above_hull_meV_per_atom": 37, "magnetic_order": "ferrimagnetic", "kind_of_order_is_decided_in_this_method": false}, "notes_on_the_results": {"notes": ["The remaining notes are on the crystal's structure and ground state.", "The magnetic order is undecided, since most of the net moment is that of Mn spins, alone or in chains or layers, on which the other spins' couplings largely cancel, and no order was obtained that differs only in that these alternate.", "The electrons with a U may settle in several states, and this is the lowest that a search found in this cell."]}, "run_times": {"this_property": ["Our DFT code, r²SCAN+U single point with density of states (28 atoms, 108 k-points, 726-point k-mesh for the density of states, spin-polarised): 13 min on 16 vCPUs (Intel Xeon)."]}}